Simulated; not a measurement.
{"formula": "BaHI3O9", "space_group": "P2_1/c", "property": "doping limits", "method": {"name": "r²SCAN supercells of the charged native defects, at one k-point, corrected for their size, and set against HSE06's band edges", "program": "VASP 6.6.1, with our DFT code for the band edges and the permittivity, and pydefect 0.10.1 for the correction", "known_error": "Where two crystals' limits differed by 0.75 eV or more, the one with the lower value had reached the higher measured carrier density in 26 of 26 p-type pairs, mostly against three oxides, and 36 of 47 n-type ones, and in wide gaps the limits can be too hopeful by 0.7 eV or more."}, "notes": ["A limit is the Fermi level at which the first of these native defects costs nothing, and says nothing of whether a dopant dissolves or is shallow. The growth may be as rich in I as the element is at 0 K, and isn't limited by the hot gas.", "The remaining notes are on the crystal's structure and ground state.", "The gap in r²SCAN is typically 20 to 30% too narrow, by our tests.", "With spin–orbit coupling a gap in r²SCAN is usually too narrow, so it needn't be nearer the real one than the gap without."], "caution": "The crystal's structure or ground state is in some doubt; see the notes after the results.", "values": {"host_band_gap_eV": 4.74, "p_type_limit_above_valence_band_eV": null, "n_type_limit_below_conduction_band_eV": null, "growth_for_these_limits": "the one that needs the least gas", "are_only_lower_bounds": true}, "structure": {"cell": {"a": 7.793, "b": 8.038, "c": 13.849, "beta": 92.76}, "sites": [["Ba", "4e", 0.1513, 0.2041, 0.001], ["H", "4e", 0.2817, 0.6635, 0.6759], ["I", "4e", 0.0299, 0.5095, 0.2318], ["I", "4e", 0.3219, 0.6696, 0.9667], ["I", "4e", 0.4335, 0.2054, 0.2715], ["O", "4e", 0.0071, 0.1889, 0.6701], ["O", "4e", 0.0527, 0.5469, 0.6526], ["O", "4e", 0.1623, 0.1031, 0.3287], ["O", "4e", 0.1804, 0.5526, 0.0415], ["O", "4e", 0.2329, 0.6277, 0.4874], ["O", "4e", 0.3375, 0.7019, 0.7367], ["O", "4e", 0.3378, 0.1005, 0.8045], ["O", "4e", 0.4031, 0.2152, 0.1421], ["O", "4e", 0.485, 0.1758, 0.4524]], "relaxed_in": "r²SCAN", "starting_structure": "a measured one from the Crystallography Open Database"}, "ground_state": {"method": "r²SCAN", "program": "our DFT code", "energy_above_hull_meV_per_atom": 0, "magnetic_order": "none"}, "notes_on_the_results": {"notes": ["The limits are from vacancies of Ba, H, I and O; the vacancies of whole HI₂O₆ and IO₃ ions; interstitial Ba, H, I and O; the antisites O on Ba, O on H, O on I, Ba on O, H on O, I on O, I on Ba, H on Ba and H on I. Of the sites of O, only three were calculated. Net charges are in brackets, with any spin. With its electrons paired, each is taken at its usual charges, or, if it has none, at growing charges of both signs, up to one that is too great for it, and beyond 4 only as far as its ions' full charges lead. Unpaired electrons are tried where one of those states has a level for them. A listed state needn't be the defect's stable one anywhere in the gap, and at a high charge may include carriers that the host traps beside it. No molecular ion was calculated as an interstitial. The supercell has 112 atoms, and its images lie 11.2 Å apart. There, at one mean-value k-point, away from Γ, VASP relaxed 149 defect structures with PBEsol, and then, with r²SCAN, each defect's best at each charge that it held. A relaxation stops, often at its first step in the second functional, once it is predicted to gain under 4 meV more in the first or 8 meV in the second, and that gain is counted. One that runs out of steps may have up to 50 meV left. The size correction (after Kumagai and Oba) uses a static permittivity of 9.0 to 11.4 by axis.", "Aligned by the mean electrostatic potential, HSE06's valence-band top lies 0.58 eV below r²SCAN's, and its conduction-band bottom 0.32 eV above r²SCAN's, whose gap is 3.84 eV with the supercell's settings. These values leave out spin–orbit coupling, which narrows the ground state's gap by 0.11 eV. HSE06 can make a gap this wide too narrow, and both limits too hopeful. In our tests the limits were up to 0.7 eV too hopeful in main-group oxides and nitrides, and the gaps fell shortest in salts, while those of titanates and a tantalate were about right. The chemical potentials are bounded by the crystal's competing phases, calculated in our DFT code with r²SCAN at 0 K, and by H₂ and O₂ at 1000 K and 1 bar, with free energies from CODATA and the NIST-JANAF tables. Any lower form of its own formula is ignored.", "p-type limit: not settled, since the atoms didn't settle around I on Ba (3+), which might pin first. The structures that did settle put it at 1.29 eV or more, counted from the valence-band top into the gap. With the Fermi level at that value, interstitial H (+) costs nothing. This is with chemical potentials, counted from the elements at 0 K, of −8.35 eV for Ba, −1.41 eV for H, 0.00 eV for I and −0.32 eV for O, in equilibrium with elemental I, solid H₂O from the Materials Project and solid Ba(IO₃)₂ from the Materials Project. By these energies the crystal can't form from H₂ and O₂ at 1000 K and 1 bar (−0.71 eV for H and −1.10 eV for O), so the growth that needs the least of those gases is taken, whether or not it is the best. For p-type doping it is usually the worst.", "In that growth, with the Fermi level at the valence-band top, the formation energies, in the order in which the donors would pin it, are −1.29 eV for interstitial H (+), −2.04 eV for the O vacancy (2+), −2.27 eV for I on O (3+), −3.59 eV for I on O (5+), −2.78 eV for interstitial I (4+, spin 1/2), −3.33 eV for interstitial I (5+), −2.59 eV for I on O (4+, spin 1/2), −2.13 eV for Ba on O (4+), −0.68 eV for interstitial Ba (2+), −0.39 eV for I on O (2+, spin 1/2), −0.20 eV for O on H (2+, spin 1/2), −0.30 eV for Ba on O (3+, spin 1/2), −0.29 eV for O on H (3+), −0.09 eV for the IO₃ vacancy (+), 0.30 eV for I on O (+), 0.67 eV for Ba on O (2+), 0.38 eV for the HI₂O₆ vacancy (+), 2.71 eV for O on I (3+), 1.05 eV for O on H (+), 1.20 eV for H on O (+), 2.47 eV for O on I (2+, spin 1/2) and 3.23 eV for O on I (+). Where a defect costs more at a greater charge, by these energies it never takes that charge with the Fermi level in the gap. For I on O (7+) there is only a rough estimate from PBEsol, by which it would pin the Fermi level later. Interstitial H (+) has 1 O at 1.08 Å, and 2 O atoms have moved 0.7 to 0.9 Å towards it.", "n-type limit: not settled, since a calculation gave no energy for the I vacancy (5−), interstitial O (2−) and H on I (4−), which might pin first. The structures that did settle put it at 2.38 eV or more, counted from the conduction-band bottom into the gap. With the Fermi level at that value, the H vacancy (−) costs nothing. This is in the same growth.", "In that growth, with the Fermi level at the conduction-band bottom, the formation energies, in the order in which the acceptors would pin it, are −2.38 eV for the H vacancy (−), −4.00 eV for the Ba vacancy (2−), −1.86 eV for H on Ba (−), −2.83 eV for O on I (3−), −1.25 eV for O on I (2−, spin 1/2), −1.09 eV for O on Ba (2−), −0.66 eV for O on H (2−, spin 1/2), 0.03 eV for O on H (−), 0.23 eV for the Ba vacancy (−, spin 1/2), 0.34 eV for O on Ba (−, spin 1/2), 0.84 eV for interstitial H (−), 0.84 eV for I on O (−) and 1.95 eV for O on I (−, spin 1). For O on Ba (4−), O on I (5−), O on I (7−), Ba on O (2−), Ba on O (4−) and I on O (3−) there is only a rough estimate from PBEsol, by which each would pin the Fermi level later. Around the H vacancy (−), its nearest O (at first 0.98 Å away) moves by under 0.05 Å on average.", "The O vacancy (+) and the HI₂O₆ vacancy (2+) are left out, since each doesn't hold that charge here, and takes electrons from the valence band or from distant atoms. O on Ba (2+), O on Ba (4+), O on I (4+), Ba on O (+), I on O (6+), O on Ba (3−) and O on H (3−) are left out, since each gave no energy, so a limit may in truth lie deeper in the gap. Whether a defect holds a charge was tested only in PBEsol or r²SCAN, so a state that is left out might be held with the Fermi level between r²SCAN's band edge and HSE06's. One of the runs for each of O on H (3+), O on I (+), O on I (3+), Ba on O (4+), I on O (3+), I on O (7+), I on O (2+, spin 1/2), O on Ba (2−), O on Ba (4−), O on I (3−), O on I (5−), O on I (7−) and I on O (3−) gave no usable energy, so a cheaper form may have been missed. A hole or an electron in a wide orbital that is made of a band's own states is taken to move with that band's edge from r²SCAN to HSE06. The formation energies above include that change, which is 0.58 eV for the Ba vacancy (−, spin 1/2).", "The remaining notes are on the crystal's structure and ground state.", "The ground state's band edges weren't searched for again with spin–orbit coupling, so its gap with that may be too wide."]}, "run_times": {"this_property": ["Our DFT code, r²SCAN single point (56 atoms, 12 k-points): 9 s on 16 vCPUs (AMD EPYC).", "Our DFT code, HSE06 single point with band energies (56 atoms, 8 k-points, bands at 2 k-points): 4.8 min on 32 vCPUs (AMD EPYC).", "Our DFT code, r²SCAN single point with band energies (56 atoms, 24 k-points, bands at 4 k-points): 20 s on 16 vCPUs (AMD EPYC).", "Our DFT code, r²SCAN DFPT Γ-point phonons, permittivity and Born charges with their ground state (56 atoms, 12 k-points, further k-points of its own for the field's response): 9.4 min on 16 vCPUs (Intel Xeon).", "pydefect, finite-size charge corrections, 141 runs: 2 to 4 s each on 4 vCPUs, summing to 5.0 min.", "Our DFT code, r²SCAN DFPT permittivity and Born charges with their ground state (56 atoms, 12 k-points, further k-points of its own for the field's response): 58 s on 16 vCPUs (AMD EPYC).", "Our DFT code, RPA@r²SCAN dielectric matrix at one q-point with its ground state (56 atoms, 1 k-point, 3,615 empty bands, 100 eV screening cutoff): 4.3 min on 16 vCPUs (Intel Xeon).", "Our DFT code, DD-RSH-CAM single point (56 atoms, 8 k-points): 2.8 min on 32 vCPUs (AMD EPYC).", "Our DFT code, DD-RSH-CAM's screened stand-in single point with band energies (56 atoms, 8 k-points, bands at 2 k-points): 8.3 min on 32 vCPUs (Intel Xeon).", "Its runs, timed or not, include those on the perfect crystal, and any on an element, but not those behind its hull of competing phases."]}}